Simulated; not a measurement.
{"formula": "SrAuO2", "space_group": "Pmma", "property": "plasma frequency and Fermi velocity", "method": {"name": "r²SCAN", "program": "The DFT code and BoltzTraP2 26.3.1", "known_error": "In our tests on 28 metals, its plasma frequencies missed the measured ones by 13% in the median and were mostly too high, most of all in the magnets Fe and FeSn, at 1.7 and 2.6 times the measured."}, "notes": ["BoltzTraP2 interpolated the bands from 715 irreducible k-points. The sums over the Fermi surface are at 300 K, without spin–orbit coupling. The plasma frequency is Drude's, unscreened. All electrons are taken to have one mean free path λ, which isn't calculated. Correlations that make electrons heavier are left out."], "caution": "Some of these results are doubtful; see the notes after them.", "structure": {"cell": {"a": 7.323, "b": 4.629, "c": 3.66}, "sites": [["Sr", "2e", 0.25, 0, 0.492], ["Au", "2b", 0, 0.5, 0], ["O", "2a", 0, 0, 0], ["O", "2f", 0.25, 0.5, 0.7503]], "relaxed_in": "r²SCAN", "starting_structure": "a calculated one from the Alexandria database"}, "values": {"plasma_frequency_eV": 4.27, "rms_fermi_velocity_1e5_m_per_s": 9.35, "resistivity_times_mean_free_path_1e-16_ohm_m2": 25.7, "lowest_plasma_frequency_eV": 0.41, "highest_plasma_frequency_eV": 7.32, "resistivity_times_mean_free_path_along_best_axis_1e-16_ohm_m2": 8.73, "resistivity_times_mean_free_path_along_worst_axis_1e-16_ohm_m2": null}, "ground_state": {"method": "r²SCAN", "program": "dft", "energy_above_hull_meV_per_atom": 130, "magnetic_order": "none"}, "notes_on_the_results": {"notes": ["The plasma frequency is 7.32 eV along b, 0.92 along a and 0.41 along c, with a root mean square of 4.27. On their own k-mesh, these sums have 0.12 states per eV and atom at the Fermi level.", "The resistivity times λ is 8.73 × 10⁻¹⁶ Ω m² along b, 539 along a and 2700 along c, with a harmonic mean of 25.7. A product of over 999 isn't given as a value, since it is only rough, and the k-mesh's noise can make it far too low.", "Its free electrons move almost only along one direction. Such a metal often opens a gap by a Peierls distortion, which needs a larger cell or less symmetry than the relaxation allows.", "The remaining notes are on the crystal's structure and ground state.", "Another structure of this formula, one from the Materials Project in space group C2/m, lies 81 meV per atom below the crystal."]}, "run_times": {"this_property": ["r²SCAN single point with band energies (8 atoms, 378 k-points, bands at 117 k-points): 20 s on 4 vCPUs (Intel Xeon).", "r²SCAN single point with band energies, 4 runs (8 atoms, 378 k-points): from 8 s (bands at 288 k-points) to 24 s (bands at 320 k-points) on 16 vCPUs (Intel Xeon), summing to 56 s.", "BoltzTraP2, band interpolation and Boltzmann transport, 3 runs (8 atoms, 2 bands): from 3 s (288 irreducible k-points) to 6 s (715 irreducible k-points) on 4 vCPUs (AMD EPYC), summing to 13 s.", "Together these used 17 vCPU-minutes."]}}